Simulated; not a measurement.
{"material": "amorphous SiO₂/largely crystalline HfO₂ with an oxide layer of 75% Lu and 25% La", "family": "dipole layers between amorphous silica and largely crystalline hafnia", "design": {"dopant": "La", "codopant": "Lu", "share": 75}, "added_cations_1e14_per_cm2": {"La": 1.81, "Lu": 5.44}, "method": "Learned potentials made this structure. NEP89 quenched the two films, and PET-MAD relaxed them, and then, with every mass set to 25 u, melted the middle of the stack at 5000 K, held it at 3200 K for 4.5 ps, cooled it to 1400 K in 9 ps and then to 100 K, and relaxed it. r²SCAN at 500 eV (PAW, Γ point, dipole correction) then relaxed it for up to 12 steps, towards 0.12 eV/Å. Atoms tagged 0 stayed where the potentials put them, and those tagged 2 moved as one body. The undoped stacks' and crystalline oxides' values were calculated beforehand in the DFT code, with the same PAW files. A threshold shift is the vacuum step of a blank, which is the same stack with a layer of HfO₂, less this stack's.", "check_against_measurements": "This method missed its check: for six elements, differences between mean shifts were 0.32 V off, where 0.25 was allowed and predicting no change gives 0.44. That supports a large change's direction, and not its size. The other quantities are unchecked. No measured shift was compared for Lu.", "limits": "There is no silicon channel, gate metal or fixed charge, and the layer was put at the interface by hand. The potentials have no explicit long-range electrostatics. PET-MAD's energies favour large dipoles more than r²SCAN's do, so it probably exaggerates differences between layers. The slab's free faces can set its gap. The melt's height is fixed by an assumed volume for each oxide, which the added thickness mostly repeats.", "note": "This is one small glass. Its step scatters from glass to glass by 0.6 to 1.2 V, depending on the layer, so only the mean of many is a prediction. A state's shares are as the DFT code divides it among the atoms, and another division would give other shares.", "zero_of_the_shifts": "The blank only adds HfO₂ to HfO₂, which should shift nothing, yet its vacuum step lies 0.26 ± 0.05 V from that of the stack with no layer, for an unknown cause. So the zero of these shifts is unsure by about that much, and those from the blank were mostly more negative than the measured ones.", "threshold_shift_of_all_cells_V": {"mean": -0.294, "standard_error": 0.073, "cells": 128, "mean_from_the_stack_with_no_layer": -0.029}, "r2SCAN": {"vacuum_step_hafnia_less_silica_eV": -1.149, "slab_gap_eV": 3.985, "highest_filled_state_shares": {"Si": 0.01, "O": 0.85, "Hf": 0.01, "La": 0.0, "Lu": 0.14}, "lowest_empty_state_shares": {"Si": 0.0, "O": 0.4, "Hf": 0.59, "La": 0.0, "Lu": 0.0}, "threshold_shift_V": -1.156, "largest_force_left_eV_per_angstrom": 0.073, "dopants": {"La": {"effective_coordination_number": 5.73, "oxygen_bond_angstrom": 2.483, "share_of_its_oxygens_on_Si": 0.62, "share_of_its_oxygens_on_Hf": 0.46}, "Lu": {"effective_coordination_number": 5.53, "oxygen_bond_angstrom": 2.206, "share_of_its_oxygens_on_Si": 0.59, "share_of_its_oxygens_on_Hf": 0.5}}, "Si_O_Si_bridges": 37, "oxygens_on_one_Si": 22, "O_O_bonds": 0}, "structure_from_the_learned_potentials": {"cell_angstrom": [10.5, 10.5, 29.0], "elements": "Si O Si Si Si O O Si O O Si O O O O O Si O Si O O O O Si O Si Si O O O O Si O O O Si Si Si O O O Si Si Si Si O Si O O O O O O Si O O Si O O O O O O O O O Si O O Si O O Hf Hf O O O O Hf O Hf O O O O O O O Hf O O O O Hf Hf O O O Hf Hf O O Hf Hf O O O Hf O O O O O O O Hf Hf O Hf O O O O O O O O Hf O Hf O Hf Hf O O Hf O Hf O Hf O Hf Hf O O O O O La O O Lu Lu Lu Lu O Lu O O O O Lu La O", "tags": "00010100000110000111010101100011010000111011011010101100001101001110101121222121112211121121222212212221221122112221221111221112121121122122111111111111111111111111", "positions_angstrom": [[4.517, 4.554, 6.112], [3.075, 4.313, 6.805], [4.161, 9.939, 6.129], [8.548, 1.875, 15.024], [8.043, 7.101, 6.194], [3.996, 0.593, 10.195], [4.951, 3.144, 5.455], [3.866, 0.668, 8.61], [1.1, 3.578, 8.472], [8.564, 9.489, 8.56], [5.426, 1.963, 6.472], [4.997, 2.568, 14.604], [8.024, 1.093, 13.654], [9.339, 2.092, 8.2], [1.422, 2.11, 6.364], [8.844, 5.83, 5.598], [1.598, 0.598, 6.945], [7.645, 8.75, 13.499], [5.205, 0.062, 11.147], [10.119, 9.425, 12.709], [9.036, 8.365, 6.256], [4.152, 7.942, 14.248], [6.899, 2.22, 7.038], [9.364, 5.475, 16.411], [2.257, 0.732, 8.424], [8.849, 8.447, 12.425], [7.909, 9.83, 10.032], [7.51, 6.721, 7.692], [4.508, 1.939, 7.826], [8.569, 0.456, 6.303], [4.384, 6.928, 11.81], [3.752, 8.153, 12.699], [5.689, 4.797, 7.218], [2.053, 1.455, 14.011], [2.621, 10.382, 5.909], [6.006, 6.187, 7.991], [9.541, 4.578, 6.313], [8.461, 1.982, 6.819], [6.816, 7.405, 15.572], [5.771, 6.078, 9.612], [1.797, 2.422, 11.27], [9.264, 9.726, 7.093], [0.468, 3.18, 11.649], [5.541, 5.897, 11.233], [1.624, 3.633, 6.919], [4.974, 4.394, 11.613], [7.406, 8.821, 15.129], [5.227, 0.574, 5.657], [9.176, 9.077, 18.61], [0.638, 4.596, 6.054], [6.671, 4.422, 14.227], [5.017, 7.252, 7.27], [8.284, 8.56, 10.919], [5.284, 10.279, 16.672], [9.304, 4.631, 7.947], [4.519, 5.859, 5.121], [5.155, 7.275, 5.644], [0.322, 10.137, 7.138], [7.763, 3.09, 12.019], [5.71, 1.297, 12.011], [6.736, 7.377, 5.26], [10.11, 1.864, 12.311], [4.384, 8.617, 5.222], [4.37, 9.854, 7.768], [2.159, 8.366, 12.599], [9.955, 3.651, 10.422], [8.495, 1.627, 12.172], [8.979, 3.137, 5.797], [4.427, 9.537, 12.122], [10.008, 3.449, 8.832], [6.283, 9.957, 10.083], [8.399, 0.676, 10.844], [3.779, 2.896, 22.359], [2.358, 6.667, 19.611], [9.022, 1.485, 21.874], [3.781, 1.524, 23.834], [2.032, 4.014, 22.057], [3.542, 8.376, 20.178], [0.28, 2.899, 22.354], [2.07, 1.524, 18.71], [2.027, 3.143, 19.705], [1.832, 4.834, 18.765], [5.528, 1.485, 21.873], [3.777, 6.783, 23.804], [1.93, 6.567, 15.216], [7.613, 5.586, 19.606], [6.809, 0.264, 19.657], [2.034, 9.27, 22.045], [10.183, 10.067, 16.893], [0.335, 10.367, 20.462], [7.28, 4.344, 23.878], [1.478, 9.529, 17.926], [3.776, 4.341, 23.879], [0.283, 8.154, 22.325], [5.528, 5.492, 23.443], [9.028, 4.011, 22.062], [3.794, 10.273, 15.956], [3.786, 9.58, 23.863], [9.032, 0.229, 23.451], [8.987, 7.214, 19.48], [5.528, 4.012, 22.067], [0.282, 4.344, 23.872], [7.282, 8.15, 22.33], [3.427, 1.672, 15.346], [0.279, 6.784, 23.797], [5.525, 6.739, 21.851], [7.924, 4.706, 16.723], [5.484, 9.16, 19.704], [5.537, 9.268, 22.048], [2.032, 6.743, 21.847], [4.02, 3.028, 20.262], [8.75, 9.202, 15.909], [7.277, 1.526, 23.835], [0.284, 9.581, 23.863], [0.282, 1.525, 23.824], [8.97, 0.103, 19.902], [3.784, 8.151, 22.327], [7.277, 6.784, 23.806], [5.869, 3.12, 12.794], [4.191, 0.262, 19.805], [5.213, 1.28, 17.339], [2.412, 3.109, 16.129], [9.024, 6.74, 21.848], [7.286, 9.581, 23.869], [4.152, 5.773, 19.796], [5.301, 9.07, 17.75], [7.421, 2.094, 16.124], [2.031, 5.492, 23.436], [0.395, 7.456, 20.137], [7.277, 2.898, 22.36], [9.547, 6.366, 17.776], [6.188, 3.738, 16.195], [9.029, 5.492, 23.438], [2.764, 7.081, 17.759], [0.153, 3.087, 20.279], [5.535, 0.23, 23.452], [2.035, 1.487, 21.872], [5.817, 4.827, 19.973], [9.032, 9.269, 22.046], [2.035, 0.23, 23.449], [7.036, 2.95, 20.25], [2.106, 10.256, 19.642], [5.472, 1.786, 19.369], [7.246, 8.207, 20.234], [9.443, 6.169, 14.966], [6.344, 10.025, 15.498], [9.488, 6.968, 12.565], [0.07, 4.359, 16.544], [8.899, 3.533, 18.729], [4.683, 5.13, 15.945], [0.398, 4.272, 12.842], [5.571, 6.355, 14.396], [8.634, 5.076, 13.174], [2.569, 5.216, 16.655], [0.543, 7.585, 13.999], [6.795, 6.097, 12.236], [2.642, 8.43, 16.186], [9.374, 1.199, 18.358], [9.962, 1.274, 15.633], [9.049, 3.315, 14.467], [0.841, 9.178, 15.439], [0.619, 3.089, 14.813], [1.512, 0.233, 12.093], [5.745, 3.698, 18.249]]}, "structure_after_r2SCAN": {"cell_angstrom": [10.5, 10.5, 29.0], "elements": "Si O Si Si Si O O Si O O Si O O O O O Si O Si O O O O Si O Si Si O O O O Si O O O Si Si Si O O O Si Si Si Si O Si O O O O O O Si O O Si O O O O O O O O O Si O O Si O O Hf Hf O O O O Hf O Hf O O O O O O O Hf O O O O Hf Hf O O O Hf Hf O O Hf Hf O O O Hf O O O O O O O Hf Hf O Hf O O O O O O O O Hf O Hf O Hf Hf O O Hf O Hf O Hf O Hf Hf O O O O O La O O Lu Lu Lu Lu O Lu O O O O Lu La O", "tags": "00010100000110000111010101100011010000111011011010101100001101001110101121222121112211121121222212212221221122112221221111221112121121122122111111111111111111111111", "positions_angstrom": [[4.517, 4.554, 6.112], [3.075, 4.313, 6.805], [4.161, 9.939, 6.129], [8.956, 1.543, 14.919], [8.043, 7.101, 6.194], [4.102, 0.459, 10.173], [4.951, 3.144, 5.455], [3.866, 0.668, 8.61], [1.1, 3.578, 8.472], [8.564, 9.489, 8.56], [5.426, 1.963, 6.472], [5.413, 2.273, 14.517], [8.36, 0.746, 13.596], [9.339, 2.092, 8.2], [1.422, 2.11, 6.364], [8.844, 5.83, 5.598], [1.598, 0.598, 6.945], [8.033, 8.379, 13.347], [5.309, -0.13, 11.105], [10.42, 9.103, 12.43], [9.036, 8.365, 6.256], [4.484, 7.722, 14.196], [6.899, 2.22, 7.038], [9.789, 5.135, 16.2], [2.257, 0.732, 8.424], [9.17, 8.093, 12.205], [7.98, 9.585, 10.048], [7.51, 6.721, 7.692], [4.508, 1.939, 7.826], [8.569, 0.456, 6.303], [4.704, 6.666, 11.871], [4.007, 7.898, 12.669], [5.689, 4.797, 7.218], [2.51, 1.149, 13.791], [2.621, 10.382, 5.909], [6.006, 6.187, 7.991], [9.541, 4.578, 6.313], [8.461, 1.982, 6.819], [7.187, 7.079, 15.417], [5.838, 5.983, 9.582], [1.977, 2.128, 10.973], [9.264, 9.726, 7.093], [0.71, 2.901, 11.48], [5.78, 5.64, 11.175], [1.624, 3.633, 6.919], [5.202, 4.138, 11.506], [7.808, 8.482, 14.968], [5.227, 0.574, 5.657], [9.768, 8.7, 18.432], [0.638, 4.596, 6.054], [7.059, 4.159, 14.084], [5.017, 7.252, 7.27], [8.449, 8.243, 10.768], [5.717, 9.924, 16.471], [9.304, 4.631, 7.947], [4.519, 5.859, 5.121], [5.155, 7.275, 5.644], [0.322, 10.137, 7.138], [8.022, 2.761, 11.944], [5.864, 1.067, 11.976], [6.736, 7.377, 5.26], [10.386, 1.567, 12.144], [4.384, 8.617, 5.222], [4.37, 9.854, 7.768], [2.424, 8.008, 12.494], [10.062, 3.536, 10.436], [8.77, 1.319, 12.132], [8.979, 3.137, 5.797], [4.522, 9.332, 12.055], [10.008, 3.449, 8.832], [6.361, 9.678, 10.094], [8.52, 0.382, 10.847], [4.417, 2.456, 22.117], [2.964, 6.281, 19.374], [9.66, 1.045, 21.632], [4.419, 1.084, 23.592], [2.67, 3.574, 21.815], [4.171, 7.952, 19.939], [0.918, 2.459, 22.113], [2.734, 1.162, 18.479], [2.664, 2.783, 19.473], [2.366, 4.463, 18.538], [6.166, 1.045, 21.631], [4.415, 6.343, 23.563], [2.282, 6.216, 15.012], [8.236, 5.159, 19.405], [7.427, -0.151, 19.405], [2.672, 8.83, 21.803], [10.638, 9.697, 16.697], [0.971, 9.99, 20.241], [7.918, 3.904, 23.636], [1.994, 9.198, 17.683], [4.414, 3.901, 23.638], [0.921, 7.714, 22.084], [6.166, 5.052, 23.201], [9.666, 3.571, 21.821], [4.207, 9.946, 15.804], [4.424, 9.14, 23.622], [9.67, -0.211, 23.209], [9.586, 6.82, 19.262], [6.166, 3.572, 21.826], [0.92, 3.904, 23.63], [7.92, 7.71, 22.088], [3.84, 1.333, 15.182], [0.917, 6.344, 23.555], [6.163, 6.299, 21.609], [8.358, 4.416, 16.565], [6.098, 8.761, 19.465], [6.175, 8.828, 21.806], [2.67, 6.303, 21.605], [4.648, 2.616, 20.046], [9.146, 8.858, 15.758], [7.915, 1.086, 23.593], [0.922, 9.141, 23.622], [0.92, 1.085, 23.583], [9.592, -0.265, 19.705], [4.422, 7.711, 22.085], [7.915, 6.344, 23.564], [6.157, 2.896, 12.692], [4.813, -0.147, 19.62], [5.691, 0.907, 17.157], [2.81, 2.757, 15.943], [9.662, 6.3, 21.606], [7.924, 9.141, 23.627], [4.72, 5.333, 19.604], [5.804, 8.706, 17.526], [7.904, 1.794, 16.085], [2.669, 5.052, 23.194], [1.007, 7.065, 19.913], [7.915, 2.458, 22.118], [10.086, 6.056, 17.516], [6.639, 3.438, 16.047], [9.667, 5.052, 23.196], [3.313, 6.715, 17.524], [0.794, 2.652, 20.04], [6.173, -0.21, 23.21], [2.674, 1.047, 21.63], [6.416, 4.428, 19.775], [9.67, 8.829, 21.804], [2.673, -0.21, 23.208], [7.664, 2.536, 20.004], [2.714, 9.883, 19.38], [6.082, 1.374, 19.15], [7.846, 7.779, 19.997], [9.813, 5.812, 14.749], [6.753, 9.704, 15.269], [9.826, 6.622, 12.309], [0.471, 3.992, 16.337], [9.513, 3.152, 18.473], [5.086, 4.801, 15.776], [0.769, 3.941, 12.712], [5.911, 6.072, 14.238], [8.982, 4.735, 12.977], [2.99, 4.872, 16.425], [0.85, 7.223, 13.839], [7.11, 5.769, 12.072], [3.056, 8.088, 15.973], [9.977, 0.809, 18.148], [10.394, 0.923, 15.438], [9.426, 2.968, 14.307], [1.242, 8.84, 15.211], [1.025, 2.731, 14.604], [1.802, -0.076, 11.917], [6.272, 3.325, 18.066]]}, "run_times": ["melt and quench of 2 cells with the learned potential PET-MAD, 64 runs (164 atoms): 2,063 to 4,478 s each on 4 vCPUs (AMD EPYC, Intel Xeon).", "r²SCAN relaxation, 128 runs (164 atoms): 134 to 1,118 s each on 16 vCPUs (AMD EPYC, Intel Xeon).", "HSE06 single point, 4 runs (164 atoms): 460 to 933 s each on 16 vCPUs (AMD EPYC, Intel Xeon)."]}